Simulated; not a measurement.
{"formula": "MnSb4Se7", "space_group": "Cm", "property": "band gap", "method": {"name": "HSE06, without phonons or spin–orbit coupling, but for the values that name the coupling", "program": "dft", "known_error": "In our tests on eight chalcogenides of divalent manganese, HSE06 missed the measured gap by 0.3 eV on average, and was about 1 eV too narrow in the one oxide."}, "notes": ["Whether the gap is direct is judged in the zone of the magnetic cell, which is twice as large as the crystal's primitive cell and folds its bands.", "That is with the moments along c, and is only an estimate, since a magnet's band edges may be other states in the two methods.", "The remaining notes are on the crystal's structure and ground state.", "A non-collinear magnetic order, of which none was calculated, may be lower.", "r²SCAN+rVV10 can choose the wrong magnetic order, or give one to a crystal that really has none."], "caution": "The crystal's structure or ground state is in some doubt; see the notes after the results.", "structure": {"cell": {"a": 13.279, "b": 4.002, "c": 12.517, "beta": 103.85}, "sites": [["Mn", "2a", 0, 0, 0], ["Sb", "2a", 0.1147, 0, 0.4419], ["Sb", "2a", 0.2627, 0, 0.8632], ["Sb", "2a", 0.4195, 0, 0.5733], ["Sb", "2a", 0.7468, 0, 0.1614], ["Se", "2a", 0.0771, 0, 0.6413], ["Se", "2a", 0.1196, 0, 0.1985], ["Se", "2a", 0.3836, 0, 0.0632], ["Se", "2a", 0.4634, 0, 0.3776], ["Se", "2a", 0.6294, 0, 0.9592], ["Se", "2a", 0.7768, 0, 0.4673], ["Se", "2a", 0.8795, 0, 0.803]], "relaxed_in": "r²SCAN+rVV10", "starting_structure": "a calculated one from the Alexandria database"}, "values": {"band_gap_eV": 0.92, "gap_type": "direct", "least_direct_gap_eV": 0.92, "band_gap_with_spin_orbit_eV": 0.76}, "ground_state": {"method": "r²SCAN+rVV10", "program": "dft", "energy_above_hull_meV_per_atom": 21, "band_gap_eV": 0.7, "band_gap_with_spin_orbit_eV": 0.54, "magnetic_order": "antiferromagnetic"}, "notes_on_the_results": {"notes": ["The gap with spin–orbit coupling is HSE06's, less the 0.16 eV that the coupling takes from the gap in r²SCAN+rVV10 on this structure.", "The remaining notes are on the crystal's structure and ground state.", "The ground state's band edges weren't searched for again with spin–orbit coupling, so its gap with that may be too wide."]}, "run_times": {"this_property": ["HSE06 single point with band energies (24 atoms, 15 k-points, bands at 10 k-points, spin-polarised): 2.3 min on 32 vCPUs (AMD EPYC).", "PBEsol+U single point (24 atoms, 4 k-points, spin-polarised): 14 s on 4 vCPUs (AMD EPYC).", "HSE06 single point (24 atoms, 15 k-points, spin-polarised): 44 s on 32 vCPUs (AMD EPYC).", "Together these used 97 vCPU-minutes."]}}